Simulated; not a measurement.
{"formula": "HfTaCr", "space_group": "Imma", "property": "orbital make-up of the electronic states", "method": {"name": "r²SCAN, with Löwdin's projections of the states", "program": "our DFT code", "known_error": "In our tests on 61 crystals, our DFT code and VASP agreed within 0.05 eV on a centre and 1 point on a share nine times in ten, but another choice of orbitals often changes a share by 10 to 60% of itself, and typically moves a centre by 0.1 eV, or by 0.3 for an early metal's d and 0.7 for a metal's p."}, "notes": ["Our DFT code projects the states on free atoms' orbitals, made orthogonal by Löwdin's method, and our own script averages over energy, so counts and shares are approximate.", "A shell's centre is the mean energy of the middle 80% of its filled states, over all its element's atoms, and its marks are the means around their 10% and 90% points. Its count includes its share of the bonds, so a formally empty shell has one too.", "Energies are from the Fermi level, and states are counted down to −17 eV. A shell may have gaps between its marks, so its centre is a mean and needn't be a level. Weight in a distant band can pull a mark far out, and the centre too.", "Densities of states are of both spins, and are converged to about 5%, except beside narrow peaks and in dips. Those at the Fermi level are averaged over about 0.1 eV, so beside a steep edge they take in its tail.", "The rest of the states lies in shells that aren't named, such as most elements' outer s, or in no orbital, as between the atoms. Most metals' empty p shells aren't projected on, so their neighbours' counts and shares take in part of that weight.", "These states are calculated without spin–orbit coupling, which would split Hf 5d and Ta 5d.", "The remaining notes are on the crystal's structure and ground state.", "r²SCAN puts the magnetic metals Cr, Fe and Co too low in energy beside many of their compounds, so one that has been made can seem unstable, most of all where that element is among its competing phases.", "r²SCAN can give a metal moments that are too large, or that the real one lacks, and can choose the wrong order."], "structure": {"cell": {"a": 5.233, "b": 5.535, "c": 7.397}, "sites": [["Hf", "4e", 0, 0.25, 0.6243], ["Ta", "4a", 0, 0, 0], ["Cr", "4c", 0.25, 0.25, 0.25]], "relaxed_in": "r²SCAN", "starting_structure": "a guess, made by putting other elements into a structure that a learned potential had relaxed, and scaling its cell"}, "values": {"filled_shells": {"Hf 5d": {"electrons_per_atom": 3.0, "centre_eV": -1.45, "lower_mark_eV": -3.6, "upper_mark_eV": -0.2}, "Ta 5d": {"electrons_per_atom": 4.1, "centre_eV": -1.76, "lower_mark_eV": -3.6, "upper_mark_eV": -0.4}, "Cr 3d": {"electrons_per_atom": 5.0, "centre_eV": -1.79, "lower_mark_eV": -3.3, "upper_mark_eV": -0.5}}, "states_at_the_fermi_level_per_eV_per_atom": 1.09, "mean_states_per_eV_per_atom_in_ranges_from_the_fermi_level": {"−1.5 to 0 eV": 1.37, "−0.3 to 0 eV": 1.26, "0 to 0.3 eV": 0.85, "0 to 1.5 eV": 0.81}, "shares_at_the_fermi_level_percent": {"Hf 5d": 33, "Cr 3d": 29, "Ta 5d": 26, "the rest": 13}, "states_at_the_fermi_level_per_eV_per_atom_of_its_element": {"Hf 5d": 1.07, "Ta 5d": 0.83, "Cr 3d": 0.94}}, "ground_state": {"method": "r²SCAN", "program": "our DFT code", "energy_above_hull_meV_per_atom": 65, "magnetic_order": "antiferromagnetic"}, "notes_on_the_results": {"notes": ["Within 1.5 eV of the Fermi level the density of states, per eV and atom and averaged over about 0.1 eV, is highest (1.86) at the lower end of that range. Within 1.5 eV of the Fermi level it is lowest (0.32) at +0.50 eV."]}, "run_times": {"this_property": ["Our DFT code, r²SCAN single point with density of states (6 atoms, 8×8×8 k-mesh, 15×15×15 k-mesh for the density of states, spin-polarised): 84 s on 16 vCPUs (AMD EPYC)."]}}